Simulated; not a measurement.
{"formula": "FeSc2SnO6", "space_group": "P1", "property": "Bader charges", "method": {"name": "r²SCAN+U (U = 2.5 eV on Fe), with Bader's analysis of the density", "program": "our DFT code", "known_error": "In our tests on over 100 crystals, our DFT code's and VASP's mean charges of an element differed by 0.01 e in the median, and by about 0.3 e at most, in perchlorates, where our DFT code's match a calculation with all the electrons."}, "notes": ["A Bader charge is not an oxidation state: in a salt it's usually smaller, and in an alloy it also counts how the atoms share the space.", "Our own script averages the atoms' charges, and gives any maximum of the density on a bond between two like atoms of a non-metal or metalloid to those atoms.", "The values leave out spin–orbit coupling.", "The remaining notes are on the crystal's structure and ground state.", "In our tests on oxides, the gap in r²SCAN with a U missed measured ones by 0.5 eV on average, and was about as often too wide as too narrow.", "r²SCAN+U can choose the wrong magnetic order, or give one to a crystal that really has none."], "caution": "The crystal's structure or ground state is in some doubt; see the notes after the results.", "structure": {"cell": {"a": 5.304, "b": 5.328, "c": 5.647, "alpha": 117.23, "beta": 90.97, "gamma": 119.58}, "sites": [["Fe", "1a", 0, 0, 0], ["Sc", "1a", 0.2157, 0.4295, 0.6376], ["Sc", "1a", 0.7182, 0.4359, 0.1409], ["Sn", "1a", 0.5092, 0.0151, 0.5178], ["O", "1a", 0.1214, 0.5377, 0.3304], ["O", "1a", 0.322, 0.2213, 0.817], ["O", "1a", 0.4091, 0.2099, 0.3197], ["O", "1a", 0.6083, 0.9163, 0.8233], ["O", "1a", 0.8006, 0.9155, 0.331], ["O", "1a", 0.9067, 0.5001, 0.8161]], "relaxed_in": "r²SCAN+U (U = 2.5 eV on Fe)", "starting_structure": "a calculated one from the Alexandria database"}, "values": {"mean_charges_e": {"Fe": 1.48, "Sc": 2.11, "Sn": 2.52, "O": -1.37}, "mean_basin_volumes_Å3": {"Fe": 10.0, "Sc": 8.5, "Sn": 10.2, "O": 13.3}}, "ground_state": {"method": "r²SCAN+U", "program": "our DFT code", "energy_above_hull_meV_per_atom": 44, "magnetic_order": "antiferromagnetic"}, "notes_on_the_results": {"notes": ["The remaining notes are on the crystal's structure and ground state.", "The lowest calculated mixture of competing phases rests on the fitted energy of Fe, with which that metal's compounds are usually off by 0.1 eV for each of its atoms, and seldom by over 0.3. Alloys and other metal-rich compounds of Fe are left out in r²SCAN+U, and one of them might lower the mixture."]}, "run_times": {"this_property": ["Our DFT code, r²SCAN+U single point with Bader charges (20 atoms, 196 k-points, spin-polarised): 91 s on 16 vCPUs (AMD EPYC)."]}}